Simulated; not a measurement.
{"formula": "Nb3Cl8", "space_group": "P-3m1", "property": "magnetic ground state among collinear orders", "method": {"name": "r²SCAN+rVV10", "program": "dft", "known_error": "On insulators without a U in our tests, it told rightly whether a magnet has a net moment or is an antiferromagnet in 124 of 135, missed measured ordered moments by 0.4 μB on average, and gave an order to 9 of 22 that really have none. Its competing phases and elements may have used one too. Put on one zero, their energies agreed within 0.13 meV per atom in nine of ten, but about one magnetic run in fifty ended in another state."}, "notes": ["The moments are spins alone, and a site's is that within a sphere whose radius is about 0.4 of its atom's shortest bond.", "A label such as Cl4 counts that element's sites, in the structure's order."], "caution": "Some of these results are doubtful; see the notes after them.", "values": {"magnetic_order": "antiferromagnetic", "kind_of_order_is_decided_in_this_method": false, "net_moment_μB_per_formula_unit": 0.0, "site_moments_μB": {"Nb": [0.17, -0.17], "Cl4": [0.03, -0.03]}, "list_of_orders": [{"order": "the ground state's order (spins opposed in none of the Nb–Nb pairs at 3.95 Å, all at 6.08 Å and all at 6.25 Å)", "energy_meV_per_magnetic_atom": -0.6}, {"order": "spins opposed in none of the Nb–Nb pairs at 3.95 Å, all at 6.08 Å and none at 6.25 Å", "energy_meV_per_magnetic_atom": -0.3}, {"order": "spins opposed in none of the Nb–Nb pairs at 3.95 Å, none at 6.08 Å and all at 6.25 Å", "energy_meV_per_magnetic_atom": -0.3}, {"order": "parallel spins", "energy_meV_per_magnetic_atom": 0}]}, "structure": {"cell": {"a": 6.74, "c": 12.266}, "sites": [["Nb", "6i", 0.4714, 0.5286, 0.2465], ["Cl", "2d", "1/3", "2/3", 0.0971], ["Cl", "2d", "1/3", "2/3", 0.6437], ["Cl", "6i", 0.1643, 0.8357, 0.8636], ["Cl", "6i", 0.168, 0.832, 0.3804]], "relaxed_in": "r²SCAN+rVV10", "starting_structure": "a calculated one from the Materials Project"}, "ground_state": {"method": "r²SCAN+rVV10", "program": "dft", "energy_above_hull_meV_per_atom": 0}, "notes_on_the_results": {"notes": ["By their coarse meshes of k-points, the list's energies can be several meV off.", "The magnetic order is undecided, since the lowest states are too close to rank with confidence. One of them has a net moment of 1.0 μB per formula unit, and the values are for another. Spins are parallel out to 5.87 Å, and opposed in all of the Nb–Nb pairs at 6.08 Å and in all at 6.25 Å. The spins form alternating (001) layers, 6.0 to 6.2 Å apart.", "This is the lowest state found from 15 collinear starts. The list's distances and energies, per Nb, are from rougher runs with fewer k-points, on the structure relaxed from parallel spins. With the full k-points, and relaxed only where that promised a gain, this state lies 0.6 meV per Nb below parallel spins. Relaxing this order promised next to no gain, so its structure is the one to which the parallel start relaxed. The gap depends on the order: in r²SCAN+rVV10 and on the same k-points, another state, with a net moment of 1.0 μB per formula unit, has a gap that is 0.12 eV narrower. The list leaves out further states, from +0.1 up.", "In r²SCAN+rVV10, a gap as narrow as this crystal's is often half the real one, or less."]}}